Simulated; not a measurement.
{"formula": "Zn2(SeO4)(TeO3)", "space_group": "P2_1", "property": "band gap under pressure", "method": {"name": "r²SCAN, from cells of slightly less and more volume with the shape and atoms relaxed, at 0 K", "program": "dft", "known_error": "In our tests of r²SCAN on nine mostly stiff crystals without moments, the gap's dE/d ln V was on average 1.0 eV from the measured one and its dE/dP 7 meV per GPa, though a soft crystal's error per GPa can be many times that."}, "notes": ["The slopes leave out spin–orbit coupling, which can change them.", "The remaining notes are on the crystal's structure and ground state.", "The gap in r²SCAN is typically 20 to 30% too narrow, by our tests."], "caution": "Some of these results are doubtful; see the notes after them.", "structure": {"cell": {"a": 5.189, "b": 8.184, "c": 7.206, "beta": 101.9}, "sites": [["Zn", "2a", 0.0084, 0, 0.2441], ["Zn", "2a", 0.4587, 0.1928, 0.0202], ["Te", "2a", 0.0083, 0.9157, 0.8284], ["Se", "2a", 0.4568, 0.2977, 0.5766], ["O", "2a", 0.1806, 0.7109, 0.8498], ["O", "2a", 0.2142, 0.3762, 1.0005], ["O", "2a", 0.2378, 0.8493, 0.4312], ["O", "2a", 0.2478, 1.0015, 0.0438], ["O", "2a", 0.2902, 0.4601, 0.616], ["O", "2a", 0.31, 0.2241, 0.3665], ["O", "2a", 0.4605, 0.1536, 0.7381]], "relaxed_in": "r²SCAN", "starting_structure": "a calculated one from the Open Quantum Materials Database"}, "values": {"gap_slope_with_pressure_meV_per_GPa": null, "gap_slope_with_log_volume_eV": -0.72, "least_direct_gap_slope_with_log_volume_eV": 0.06, "hydrostatic_bulk_modulus_GPa": null}, "ground_state": {"method": "r²SCAN", "program": "dft", "energy_above_hull_meV_per_atom": 38, "band_gap_eV": 4.06, "band_gap_with_spin_orbit_eV": 4.05, "magnetic_order": "none"}, "notes_on_the_results": {"notes": ["With 2% less and more volume (steps of 0.02 in ln V), and the shape and atoms relaxed, the pressure changes by +0.95 and −0.82 GPa, which is a bulk modulus of 44.3 GPa. Each 1% of volume changes a by 0.17%, b by 0.43% and c by 0.48%, and the angles too. Since layers, chains and molecules are too easily squeezed without dispersion forces, that modulus can't be trusted, and nor can a slope per GPa, so neither counts as a result.", "The r²SCAN gap changes by +14 meV when squeezed and by −15 meV when stretched, so dE/d ln V is −0.72 eV and dE/dP is 16.3 meV per GPa.", "The least direct gap changes by −2 meV when squeezed and by 0 meV when stretched, so its dE/d ln V is 0.06 eV and its dE/dP is −1.2 meV per GPa. The two sides differ, so that slope is rough.", "A slope of under 1 eV in the volume is within the method's error, so even its sign is unsure."]}, "run_times": {"this_property": ["r²SCAN relaxation in a fixed cell, 9 runs (22 atoms, 126 k-points): from 17 s (1 step) to 59 s (7 steps) on 16 vCPUs, summing to 5.7 min.", "r²SCAN single point with band energies, 3 runs (22 atoms, 36 k-points, bands at 59 k-points): 12 to 17 s each on 16 vCPUs, summing to 44 s.", "Together these used 1.7 vCPU-hours."]}}